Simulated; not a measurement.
{"formula": "BeSiN2", "space_group": "I-42d", "property": "point defect", "of": {"defect": "Si on N's site"}, "method": {"name": "HSE06 supercell at one k-point, with the atoms held where r²SCAN left them after a search in PBEsol, and corrected for its size", "program": "VASP 6.6.1, with our DFT code for the band gap and the permittivities, and pydefect 0.10.1 for the correction"}, "notes": ["Charges from +3 to −1 were calculated, in a supercell of 96 atoms whose images lie 9.5 Å apart. There, at one mean-value k-point, away from Γ, VASP relaxed 16 defect structures with PBEsol, and then, with r²SCAN, the best at each charge that the defect held. A relaxation stops, often at its first step in the second functional, once it is predicted to gain under 4 meV more in the first or 8 meV in the second, and that gain is counted. One that runs out of steps may have up to 50 meV left. The size correction (after Kumagai and Oba) uses a static permittivity of 8.2 to 8.4 by axis.", "The remaining notes are on the crystal's structure and ground state.", "The gap in r²SCAN is typically 20 to 30% too narrow, by our tests."], "caution": "Some of these results are doubtful; see the notes after them.", "values": {"host_band_gap_eV": 4.87, "stable_charges": null, "transition_levels": [{"charges": "+3/+2", "above_valence_band_eV": null, "below_conduction_band_eV": null}, {"charges": "+2/+1", "above_valence_band_eV": null, "below_conduction_band_eV": null}, {"charges": "+1/0", "above_valence_band_eV": null, "below_conduction_band_eV": null}, {"charges": "0/-1", "above_valence_band_eV": 3.63, "below_conduction_band_eV": 1.23}]}, "structure": {"cell": {"a": 4.051, "c": 8.116}, "sites": [["Be", "4a", 0, 0, 0], ["Si", "4b", 0, 0, 0.5], ["N", "8d", 0.2558, 0.25, 0.125]], "relaxed_in": "r²SCAN", "starting_structure": "a calculated one from the Alexandria database"}, "ground_state": {"method": "r²SCAN", "program": "our DFT code", "energy_above_hull_meV_per_atom": 0, "magnetic_order": "none"}, "notes_on_the_results": {"notes": ["VASP then ran HSE06 on five of the defect's structures and on the perfect cell, with the atoms held. Those are the states that were stable in r²SCAN or might become so, and the hybrid hasn't tested any other charge. The valence-band top is the perfect cell's highest level, moved by r²SCAN's step from its k-point to the true top, and the gap of 4.9 eV is HSE06's by our DFT code.", "The study in r²SCAN has these doubts. A separate search, for the crystal's doping limits, found this defect lower, with a formation energy at the valence-band top of −3.50 eV at a charge of +5 and −2.49 eV at +4. So which charges are stable isn't settled, nor is any level or energy that this undercuts. The hybrid ran only on its structures, so a level beside a charge of +5, +4, +3, +2 and +1 isn't settled here either.", "As the Fermi level rises through the gap, the defect's charge seems to go from +3 to +2, then +1, then 0, then −1. (+3/+2) isn't settled, and came out 1.58 eV above the valence-band top and 3.29 eV below the conduction-band bottom. (+2/+1) isn't settled, and came out 2.07 eV above the valence-band top and 2.80 eV below the conduction-band bottom. (+1/0) isn't settled, and came out 2.62 eV above the valence-band top and 2.25 eV below the conduction-band bottom. (0/−1) lies 3.63 eV above the valence-band top and 1.23 eV below the conduction-band bottom.", "Counting from the valence-band top, the study from r²SCAN's energies, in the same gap, has (+3/+2) at 1.60 eV; (+2/+1) at 2.09 eV; (+1/0) at 2.80 eV; (0/−1) at 3.80 eV. Not all of that study's levels are settled.", "At a charge of −1, it has 2 Be at 1.97 Å and 2 Si at 2.09 Å, where N had 2 Si at 1.74 Å and 2 Be at 1.77 Å, and lies 0.3 Å off the site. At a charge of 0, with one unpaired electron and 56% of the atoms' spin on one Si and one Be, it has 2 Be at 2.04 Å and 2 Si at 2.09 Å, where N had 2 Si at 1.74 Å and 2 Be at 1.77 Å. At a charge of +1, with two unpaired electrons and 41% of the atoms' spin on one Si, it has 2 Be at 2.10 Å and 2 Si at 2.12 Å, where N had 2 Si at 1.74 Å and 2 Be at 1.77 Å. At a charge of +2, with one unpaired electron and 59% of the atoms' spin on one Si and one Be, it has 1 N at 1.98 Å, 2 Be at 2.13 Å and 2 Si at 2.12 to 2.30 Å, where N had 2 Si at 1.74 Å and 2 Be at 1.77 Å, and lies 0.5 Å off the site. At a charge of +3, it has 2 N at 1.90 to 1.97 Å, 1 Be at 2.12 Å and 1 Si at 2.19 Å, where N had 2 Si at 1.74 Å and 2 Be at 1.77 Å (of which 1 Be is now 2.80 Å away and 1 Si is now 2.32 Å away), and lies 0.9 Å off the site, and one Be atom has moved 1.2 Å away from the defect's site.", "At a charge of +1, HSE06 leaves a force of 0.8 eV/Å, net of any in the perfect cell, on an atom, so that state might gain up to some tenths of an eV by relaxing.", "No charge more positive than +3 was calculated, though it may reach one, so a level may be missing. Each charge's spin was chosen at a k-point that splits degenerate levels, and in PBEsol unless another came close there, so a higher one may be the true one. Only the nearest neighbours are listed, so longer bonds may be left out.", "HSE06 often makes so wide a gap too narrow, by a few tenths of an eV or, in the widest, by over 2 eV, so levels may lie further from one edge or both than is given, and one just inside the true gap may be missed.", "Another form of this crystal is 2 meV per atom lower, so this one may be unstable to a distortion that this supercell can't hold."], "on_the_method": {"known_error": "This sort of defect wasn't checked systematically, but donors' levels deeper than 0.1 eV were 0.3 eV from measured ones on average, and anion vacancies' 0.5 eV."}}, "run_times": {"this_property": ["Our DFT code, r²SCAN single point (8 atoms, 128 k-points): 5 s on 4 vCPUs (Intel Xeon).", "Our DFT code, HSE06 single point with band energies (8 atoms, 75 k-points, bands at 1 k-point): 8 s on 16 vCPUs (Intel Xeon).", "Our DFT code, r²SCAN single point with band energies (8 atoms, 245 k-points, bands at 4 k-points): 5 s on 4 vCPUs (Intel Xeon).", "Our DFT code, r²SCAN DFPT Γ-point phonons, permittivity and Born charges with their ground state (8 atoms, 128 k-points, further k-points of its own for the field's response): 17 s on 4 vCPUs (AMD EPYC).", "pydefect, finite-size charge corrections, 22 runs: 1 to 4 s each on 4 vCPUs, summing to 46 s.", "Its runs, timed or not, include those on the perfect crystal, and the semilocal search for the defect's structures."]}}